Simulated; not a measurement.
{"series": "Crystals in Pnma with 4+4 Ca and 4 X in the primitive cell: Hall coefficients", "what_changes": "the element X, and at times its site or the structure's type", "about": "These values are gathered from the members' own records, and the series may have further members that aren't given here. A pair of members is compared in the methods that have both. The methods disagree on it if two put it in opposite orders, each by more than any stated margin, and it's otherwise too close to tell if one is within that margin. Signs are counted likewise. A percentage is null where the mean size is within the margin. Agreement between methods doesn't show that they're right.", "quantities": [{"quantity": "the mean weak-field Hall coefficient at 295 K, for equal mean free paths, in 1e-10 m³/C", "methods_and_checks": ["Plane-wave PAW DFT, on perfect crystals at zero pressure, some of which may really be disordered, or stable only at another pressure or temperature. The main method is r²SCAN. Every method takes the main one's 0 K lattice. The transport is semiclassical, and the scattering isn't calculated: all states are assumed to have equal paths. The mean is a third of the Hall tensor's trace, and is negative for electrons. Our Hall coefficients missed their lab check, which was fixed beforehand for equal paths. In 15 nonmagnetic compounds at room temperature, two of them silicides and none an aluminide, the main method's differed from the measured ones by a median 59%, with one sign wrong, and 5 of 14 elements' signs were wrong too. For equal times the compounds' differed by 57%, with no sign wrong. With the phonons' own scattering they differed by 39%, with no sign wrong, in the 14 that gave a value. Most of the measurements are of films or were read off figures, and three doubtful ones were left out. Other studies of three of our worst misses, which we looked for only afterwards, differ from those used by up to tenfold and lie nearer to ours, so these figures may overstate our errors up to twofold."], "members": [{"member": "Ca2Cu (Pnma)", "note": "Dispersion may matter to its structure, and was left out, so any weakly bound layers or chains may lie too far apart. In HSE06 the program warned of a possible lower state, with a gap or unpaired spins, though true metals can get that warning too. None was searched for. In r²SCAN its bands' parts of the mean Hall coefficient for equal paths nearly cancel, so unequal scattering could change even its sign.", "r²SCAN": 0.867, "PBEsol": 1.28, "LAK": 0.625, "HSE06": 1.02}, {"member": "Ca2In (Pnma)", "note": "In HSE06 the program warned of a possible lower state, with a gap or unpaired spins, though true metals can get that warning too. None was searched for. In r²SCAN its bands' parts of the mean Hall coefficient for equal paths nearly cancel, so unequal scattering could change even its sign. In r²SCAN the Hall tensor's terms change sharply with energy, which our row of energies may not resolve, so at 295 K it may be 10% off or more.", "r²SCAN": -4.58, "PBEsol": -5.48, "LAK": -3.22, "HSE06": -3.07, "r²SCAN with spin–orbit coupling": -3.02}, {"member": "Ca2Hg (Pnma)", "note": "In HSE06 the program warned of a possible lower state, with a gap or unpaired spins, though true metals can get that warning too. None was searched for. In r²SCAN its ρλ differs 2.3-fold between directions, so a polycrystal's Hall coefficient can lie far from this mean.", "r²SCAN": -8.42, "PBEsol": -8.14, "LAK": -7.22, "HSE06": -7.11, "r²SCAN with spin–orbit coupling": -14.2}], "agreement": {"margin": 0.05, "all methods": {"on_each_member's_sign": {"agree": 3, "disagree": 0}, "on_each_pair's_order": {"agree": 3, "disagree": 0}}, "PBEsol against r²SCAN": {"on_each_member's_sign": {"agree": 3, "disagree": 0}, "on_each_pair's_order": {"agree": 3, "disagree": 0}, "mean_difference": -0.069, "mean_absolute_difference_as_percent_of_the_mean_size": 11.5, "mean_absolute_difference_in_changes_between_members_as_percent_of_their_mean_size": 14.1}, "LAK against r²SCAN": {"on_each_member's_sign": {"agree": 3, "disagree": 0}, "on_each_pair's_order": {"agree": 3, "disagree": 0}, "mean_difference": 0.773, "mean_absolute_difference_as_percent_of_the_mean_size": 20.2, "mean_absolute_difference_in_changes_between_members_as_percent_of_their_mean_size": 17.2}, "HSE06 against r²SCAN": {"on_each_member's_sign": {"agree": 3, "disagree": 0}, "on_each_pair's_order": {"agree": 3, "disagree": 0}, "mean_difference": 0.991, "mean_absolute_difference_as_percent_of_the_mean_size": 21.4, "mean_absolute_difference_in_changes_between_members_as_percent_of_their_mean_size": 14.6}, "r²SCAN with spin–orbit coupling against r²SCAN": {"on_each_member's_sign": {"agree": 2, "disagree": 0}, "on_each_pair's_order": {"agree": 1, "disagree": 0}, "mean_difference": -2.11, "mean_absolute_difference_as_percent_of_the_mean_size": 56.5, "mean_absolute_difference_in_changes_between_members_as_percent_of_their_mean_size": 191.1}}}, {"quantity": "the mean weak-field Hall coefficient at 295 K, for equal relaxation times, in 1e-10 m³/C", "methods_and_checks": ["Plane-wave PAW DFT, on perfect crystals at zero pressure, some of which may really be disordered, or stable only at another pressure or temperature. The main method is r²SCAN. Every method takes the main one's 0 K lattice. The transport is semiclassical, and the scattering isn't calculated: all states are assumed to have equal times. The mean is a third of the Hall tensor's trace, and is negative for electrons. Our Hall coefficients missed their lab check, which was fixed beforehand for equal paths. In 15 nonmagnetic compounds at room temperature, two of them silicides and none an aluminide, the main method's differed from the measured ones by a median 59%, with one sign wrong, and 5 of 14 elements' signs were wrong too. For equal times the compounds' differed by 57%, with no sign wrong. With the phonons' own scattering they differed by 39%, with no sign wrong, in the 14 that gave a value. Most of the measurements are of films or were read off figures, and three doubtful ones were left out. Other studies of three of our worst misses, which we looked for only afterwards, differ from those used by up to tenfold and lie nearer to ours, so these figures may overstate our errors up to twofold."], "members": [{"member": "Ca2Cu (Pnma)", "note": "Dispersion may matter to its structure, and was left out, so any weakly bound layers or chains may lie too far apart. In HSE06 the program warned of a possible lower state, with a gap or unpaired spins, though true metals can get that warning too. None was searched for. In r²SCAN its bands' parts of the mean Hall coefficient for equal paths nearly cancel, so unequal scattering could change even its sign.", "r²SCAN": 0.233, "PBEsol": 1.74, "LAK": -0.61, "HSE06": -0.393}, {"member": "Ca2In (Pnma)", "note": "In HSE06 the program warned of a possible lower state, with a gap or unpaired spins, though true metals can get that warning too. None was searched for. In r²SCAN its bands' parts of the mean Hall coefficient for equal paths nearly cancel, so unequal scattering could change even its sign. In r²SCAN the Hall tensor's terms change sharply with energy, which our row of energies may not resolve, so at 295 K it may be 10% off or more.", "r²SCAN": -10.5, "PBEsol": -12.3, "LAK": -7.45, "HSE06": -7.83, "r²SCAN with spin–orbit coupling": -6.5}, {"member": "Ca2Hg (Pnma)", "note": "In HSE06 the program warned of a possible lower state, with a gap or unpaired spins, though true metals can get that warning too. None was searched for. In r²SCAN its ρλ differs 2.3-fold between directions, so a polycrystal's Hall coefficient can lie far from this mean.", "r²SCAN": -8.83, "PBEsol": -8.31, "LAK": -7.87, "HSE06": -7.92, "r²SCAN with spin–orbit coupling": -13.0}], "agreement": {"margin": 0.05, "all methods": {"on_each_member's_sign": {"agree": 2, "disagree": 1}, "on_each_pair's_order": {"agree": 2, "disagree": 1}}, "PBEsol against r²SCAN": {"on_each_member's_sign": {"agree": 3, "disagree": 0}, "on_each_pair's_order": {"agree": 3, "disagree": 0}, "mean_difference": 0.0757, "mean_absolute_difference_as_percent_of_the_mean_size": 19.6, "mean_absolute_difference_in_changes_between_members_as_percent_of_their_mean_size": 30.8}, "LAK against r²SCAN": {"on_each_member's_sign": {"agree": 2, "disagree": 1}, "on_each_pair's_order": {"agree": 2, "disagree": 1}, "mean_difference": 1.06, "mean_absolute_difference_as_percent_of_the_mean_size": 24.8, "mean_absolute_difference_in_changes_between_members_as_percent_of_their_mean_size": 36.3}, "HSE06 against r²SCAN": {"on_each_member's_sign": {"agree": 2, "disagree": 1}, "on_each_pair's_order": {"agree": 2, "disagree": 1}, "mean_difference": 0.985, "mean_absolute_difference_as_percent_of_the_mean_size": 21.5, "mean_absolute_difference_in_changes_between_members_as_percent_of_their_mean_size": 30.7}, "r²SCAN with spin–orbit coupling against r²SCAN": {"on_each_member's_sign": {"agree": 2, "disagree": 0}, "on_each_pair's_order": {"agree": 0, "disagree": 1}, "mean_difference": -0.085, "mean_absolute_difference_as_percent_of_the_mean_size": 42.3, "mean_absolute_difference_in_changes_between_members_as_percent_of_their_mean_size": 489.2}}}, {"quantity": "the transverse magnetoresistance at 295 K, in 10 T and for a path of 10 nm, in %", "methods_and_checks": ["Plane-wave PAW DFT, on perfect crystals at zero pressure, some of which may really be disordered, or stable only at another pressure or temperature. The main method is r²SCAN. Every method takes the main one's 0 K lattice. The transport is semiclassical, and the scattering isn't calculated: all states are assumed to have equal paths. It's a mean over three axes at right angles, and has no lab check."], "members": [{"member": "Ca2Cu (Pnma)", "note": "Dispersion may matter to its structure, and was left out, so any weakly bound layers or chains may lie too far apart. In HSE06 the program warned of a possible lower state, with a gap or unpaired spins, though true metals can get that warning too. None was searched for.", "r²SCAN": 4.7, "PBEsol": 4.2, "LAK": 4.8, "HSE06": 4.9}, {"member": "Ca2In (Pnma)", "note": "In HSE06 the program warned of a possible lower state, with a gap or unpaired spins, though true metals can get that warning too. None was searched for.", "r²SCAN": 3.5, "PBEsol": 3.6, "LAK": 3.5, "HSE06": 3.5, "r²SCAN with spin–orbit coupling": 4.1}, {"member": "Ca2Hg (Pnma)", "note": "In HSE06 the program warned of a possible lower state, with a gap or unpaired spins, though true metals can get that warning too. None was searched for.", "r²SCAN": 3.0, "PBEsol": 3.3, "LAK": 3.5, "HSE06": 3.3, "r²SCAN with spin–orbit coupling": 2.9}], "agreement": {"margin": 0.01, "all methods": {"on_each_member's_sign": {"agree": 3, "disagree": 0}, "on_each_pair's_order": {"agree": 2, "disagree": 0, "too_close_to_tell": 1}}, "PBEsol against r²SCAN": {"on_each_member's_sign": {"agree": 3, "disagree": 0}, "on_each_pair's_order": {"agree": 3, "disagree": 0}, "mean_difference": -0.0333, "mean_absolute_difference_as_percent_of_the_mean_size": 8.0, "mean_absolute_difference_in_changes_between_members_as_percent_of_their_mean_size": 47.1}, "LAK against r²SCAN": {"on_each_member's_sign": {"agree": 3, "disagree": 0}, "on_each_pair's_order": {"agree": 2, "disagree": 0, "too_close_to_tell": 1}, "mean_difference": 0.2, "mean_absolute_difference_as_percent_of_the_mean_size": 5.4, "mean_absolute_difference_in_changes_between_members_as_percent_of_their_mean_size": 29.4}, "HSE06 against r²SCAN": {"on_each_member's_sign": {"agree": 3, "disagree": 0}, "on_each_pair's_order": {"agree": 3, "disagree": 0}, "mean_difference": 0.167, "mean_absolute_difference_as_percent_of_the_mean_size": 4.5, "mean_absolute_difference_in_changes_between_members_as_percent_of_their_mean_size": 17.6}, "r²SCAN with spin–orbit coupling against r²SCAN": {"on_each_member's_sign": {"agree": 2, "disagree": 0}, "on_each_pair's_order": {"agree": 1, "disagree": 0}, "mean_difference": 0.25, "mean_absolute_difference_as_percent_of_the_mean_size": 10.8, "mean_absolute_difference_in_changes_between_members_as_percent_of_their_mean_size": 140.0}}}]}